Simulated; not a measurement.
{"formula": "Ba3CoTa2O9", "space_group": "P-3m1", "property": "Bader charges", "method": {"name": "r²SCAN+U (U = 2.3 eV on Co), with Bader's analysis of the density", "program": "our DFT code", "known_error": "In our tests on over 100 crystals, our DFT code's and VASP's mean charges of an element differed by 0.01 e in the median, and by about 0.3 e at most, in perchlorates, where our DFT code's match a calculation with all the electrons."}, "notes": ["Sites are numbered by element in the order of the structure's list, and are given only where an element's atoms differ by 0.05 e or more.", "A Bader charge is not an oxidation state: in a salt it's usually smaller, and in an alloy it also counts how the atoms share the space.", "Our own script averages the atoms' charges, and gives any maximum of the density on a bond between two like atoms of a non-metal or metalloid to those atoms.", "The values leave out spin–orbit coupling.", "The remaining notes are on the crystal's structure and ground state.", "In our tests on oxides, the gap in r²SCAN with a U missed measured ones by 0.5 eV on average, and was about as often too wide as too narrow.", "r²SCAN+U can choose the wrong magnetic order, or give one to a crystal that really has none."], "caution": "The crystal's structure or ground state is in some doubt; see the notes after the results.", "values": {"mean_charges_e": {"Ba": 1.59, "Co": 1.44, "Ta": 2.94, "O": -1.35}, "charges_of_unlike_sites_e": {"O1": -1.38, "O2": -1.33}, "mean_basin_volumes_Å3": {"Ba": 21.3, "Co": 9.2, "Ta": 9.0, "O": 12.8}}, "structure": {"cell": {"a": 5.781, "c": 7.12}, "sites": [["Ba", "1a", 0, 0, 0], ["Ba", "2d", "1/3", "2/3", 0.3386], ["Co", "1b", 0, 0, 0.5], ["Ta", "2d", "1/3", "2/3", 0.8245], ["O", "3e", 0.5, 0, 0], ["O", "6i", 0.1724, 0.8276, 0.6763]], "relaxed_in": "r²SCAN+U (U = 2.3 eV on Co)", "starting_structure": "a calculated one from the Materials Project"}, "ground_state": {"method": "r²SCAN+U", "program": "our DFT code", "energy_above_hull_meV_per_atom": 0, "magnetic_order": "antiferromagnetic", "kind_of_order_is_decided_in_this_method": false}, "notes_on_the_results": {"notes": ["The remaining notes are on the crystal's structure and ground state.", "The magnetic order is undecided, since the lowest states are too close to rank with confidence.", "The gap depends on the order: in r²SCAN+U and on the same k-points, another state, with a net moment of 3.0 μB per formula unit, has a gap that is 0.31 eV narrower."]}, "run_times": {"this_property": ["Our DFT code, r²SCAN+U single point with Bader charges (30 atoms, 144 k-points, spin-polarised): 82 s on 16 vCPUs (AMD EPYC)."]}}